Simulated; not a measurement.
{"formula": "Sc3Ga2Al", "space_group": "Cmmm", "property": "electric field gradients and quadrupole couplings", "method": {"name": "r²SCAN", "program": "dft", "known_error": "In our tests on 74 crystals, 83 quadrupole couplings of various elements lay typically 10% from the measured ones, and within 25% four times in five, though small ones can be far off."}, "notes": ["The gradients are for atoms at rest. Vzz is the tensor's principal value of largest size. A coupling is the size of eQVzz/h, for the isotope's tabulated quadrupole moment Q (Stone, IAEA, INDC(NDS)-0833, 2021). A site's number counts its element's sites in the structure's order."], "caution": "Some of these results are doubtful; see the notes after them.", "values": {"sites": {"Sc1": {"Vzz_1e21_V_per_m2": -0.44, "asymmetry": 0.55, "isotope": "45Sc", "quadrupole_coupling_size_MHz": 2.36, "highest_NQR_line_MHz": 0.489}, "Sc2": {"Vzz_1e21_V_per_m2": 0.19, "asymmetry": 0.07, "isotope": "45Sc", "quadrupole_coupling_size_MHz": 0.991, "highest_NQR_line_MHz": 0.212}, "Ga": {"Vzz_1e21_V_per_m2": -0.5, "asymmetry": 0.36, "isotope": "69Ga", "quadrupole_coupling_size_MHz": 2.06, "highest_NQR_line_MHz": 1.05}, "Al": {"Vzz_1e21_V_per_m2": 0.23, "asymmetry": 0.4, "Vzz_axis": "along b", "isotope": "27Al", "quadrupole_coupling_size_MHz": 0.832, "highest_NQR_line_MHz": 0.242}}}, "structure": {"cell": {"a": 4.736, "b": 14.218, "c": 3.353}, "sites": [["Sc", "2a", 0, 0, 0], ["Sc", "4i", 0, 0.3293, 0], ["Ga", "4j", 0, 0.1626, 0.5], ["Al", "2c", 0.5, 0, 0.5]], "relaxed_in": "r²SCAN", "starting_structure": "a calculated one from the Alexandria database"}, "ground_state": {"method": "r²SCAN", "program": "dft", "energy_above_hull_meV_per_atom": 57, "magnetic_order": "none"}, "notes_on_the_results": {"notes": ["By Löwdin's projections, Al's p orbital along the axis of Vzz holds 0.80 electrons, and the two across it 0.82 each on average. These counts move charge from anions to cations, so they compare only between sites with like neighbours, and to about 0.03 electron. In our tests an imbalance of under 0.2 electron followed the gradient poorly.", "At Sc1, Sc2 and Ga, a coarser mesh of k-points may change the gradient by up to a quarter, or by 0.04 × 10²¹ V/m² where it is small."]}, "run_times": {"this_property": ["r²SCAN single point with electric field gradients (6 atoms, 3,264 k-points): 11 s on 16 vCPUs (AMD EPYC).", "r²SCAN single point with electric field gradients (6 atoms, 1,650 k-points): 18 s on 4 vCPUs (AMD EPYC).", "r²SCAN single point (6 atoms, 768 k-points): 13 s on 4 vCPUs (AMD EPYC).", "Together these used 5.0 vCPU-minutes."]}}